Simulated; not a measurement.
{"formula": "TaAl3", "space_group": "I4/mmm", "property": "relaxed structure and ground state", "method": {"name": "rVV10", "program": "VASP 6.6.1", "in_general": "The crystal is relaxed with density functional theory in VASP, a plane-wave PAW code, using rVV10, a nonlocal van der Waals functional, with spin. DFT starts from a learned potential's guess (PET-MAD or PET-OMat) where that lies near the starting structure, and from the starting structure too where the guess goes far. A few collinear magnetic orders are tried wherever a moment survives, and the relaxation keeps the starting symmetry unless such an order lowers it. All this is at 0 K, for perfectly ordered crystals, without zero-point energy, spin–orbit coupling or a Hubbard U. VASP gives the energies, forces and stresses, and our own optimiser moves the atoms and the cell, with the stress corrected for the finite cutoff."}, "structure": {"cell": {"a": 3.862, "c": 8.582}, "sites": [["Ta", "2a", 0, 0, 0], ["Al", "2b", 0, 0, 0.5], ["Al", "4d", 0, 0.5, 0.25]], "relaxed_in": "rVV10", "starting_structure": "a measured one from the Crystallography Open Database", "before_relaxation": {"space_group": "I4/mmm", "cell": {"a": 3.841, "c": 8.54}, "sites": [["Ta", "2a", 0, 0, 0], ["Al", "2b", 0, 0, 0.5], ["Al", "4d", 0, 0.5, 0.25]]}}, "values": {"volume_Å3_per_atom": 16.0, "density_g_per_cm3": 6.8, "formation_energy_eV_per_atom": -0.311, "band_gap_eV": 0.0, "magnetic_order": "none"}, "measured": ["Measured at an unlisted temperature: a = 3.841 Å and c = 8.540 Å (Condron et al., Inorganic Chemistry, 2003; COD 4312726). The relaxed volume is 1.6% larger."], "notes_on_the_results": {"notes": ["Relaxed TaAl₃: space group I4/mmm, 4 atoms in the primitive cell, 16.00 Å³ per atom, 6.80 g/cm³", "Neighbours: Ta has 12 Al (4 at 2.73 and 8 at 2.89 Å) [cuboctahedron]. Al1 has 4 Ta at 2.73 Å and 8 Al at 2.89 Å [cuboctahedron]. Al2 has 8 Al (4 at 2.73 and 4 at 2.89 Å) and 4 Ta at 2.89 Å [cuboctahedron]. The shortest Ta–Ta distance is 3.86 Å.", "Formation energy: −0.311 eV per atom, from bcc Ta (space group Im-3m) and fcc Al (space group Fm-3m).", "Magnetism: no moments survive from a start with parallel spins.", "Band gap (rVV10): none, as the valence and conduction bands overlap, by at least 0.54 eV. The density of states at the Fermi level, averaged over about 0.1 eV, is 0.19 per eV per atom."]}, "run_times": {"this_calculation": ["VASP, rVV10 single point (4 atoms, 75 k-points, spin-polarised, light settings): 13 s on 16 vCPUs (AMD EPYC).", "The learned potential PET-OMat, finite-difference Hessian to precondition DFT's relaxation, 2 runs (4 atoms): 7 to 10 s each on 4 vCPUs.", "VASP, rVV10 relaxation, 2 runs (4 atoms): 41 s (288 k-points, 4 steps) and 67 s (2,025 k-points, 3 steps) on 16 vCPUs.", "VASP, rVV10 single point with band energies (4 atoms, 800 k-points, bands at 730 k-points): 91 s on 16 vCPUs (AMD EPYC).", "Together these used 58 vCPU-minutes."]}}